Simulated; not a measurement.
{"formula": "BaNiSb2", "space_group": "Fmm2", "property": "Mössbauer parameters", "of": {"nucleus": "121Sb"}, "method": {"name": "r²SCAN+rVV10", "program": "dft", "known_error": "In our tests its isomer shifts missed 16 measured ones by 0.5 mm/s on average, and its quadrupole couplings missed 83 measured ones of various elements, three of them Sb's, by 10% in the median."}, "notes": ["The parameters are for atoms at rest. Velocities are for the γ ray of 37.13 keV. The coupling is eQVzz, for the ground level's tabulated quadrupole moment Q of −543 mb (Stone, IAEA, INDC(NDS)-0833, 2021). A site's number counts its element's sites in the structure's order.", "The isomer shift is against InSb, from the density at the nucleus by a straight line that is fitted to the measured shifts of 16 sites. In our tests that line put InSb itself at +0.47 mm/s, and not at zero. How well it ranks similar crystals hasn't been tested.", "Spin–orbit coupling is left out, which can move the gradients at and beside Sb. In our tests it moved some heavy elements' by next to nothing, and Bi's in Bi₂Se₃ by over half."], "caution": "The crystal's structure or ground state is in some doubt; see the notes after the results.", "structure": {"cell": {"a": 6.353, "b": 22.624, "c": 6.262}, "sites": [["Ba", "8c", 0, 0.1229, 0], ["Ni", "8b", 0.25, 0.25, 0.2495], ["Sb", "8c", 0, 0.1985, 0.4993], ["Sb", "8d", 0.2263, 0, 0.268]], "relaxed_in": "r²SCAN+rVV10", "starting_structure": "a calculated one from the Alexandria database"}, "values": {"sites": {"Sb1": {"isomer_shift_mm_per_s": 1.1, "quadrupole_coupling_mm_per_s": -1.39, "Vzz_1e21_V_per_m2": 3.16, "asymmetry": 0.06, "Vzz_axis": "along b"}, "Sb2": {"isomer_shift_mm_per_s": -1.22, "quadrupole_coupling_mm_per_s": 20.96, "Vzz_1e21_V_per_m2": -47.8, "asymmetry": 0.19, "Vzz_axis": "along b"}}, "mean_isomer_shift_mm_per_s": -0.06}, "ground_state": {"method": "r²SCAN+rVV10", "program": "dft", "energy_above_hull_meV_per_atom": 70, "magnetic_order": "none"}, "notes_on_the_results": {"notes": ["By Löwdin's projections, Sb1's valence shell holds 1.59 s and 3.73 p electrons, of which the p orbital along the axis of Vzz holds 1.23 electrons, and the two across it 1.25 each on average; Sb2's valence shell holds 1.65 s and 3.40 p electrons, of which the p orbital along the axis of Vzz holds 1.46 electrons, and the two across it 0.97 each on average. These counts move charge from anions to cations, so they compare only between sites with like neighbours, and to about 0.03 electron. In our tests such counts followed large changes of a gradient, but not always those of about 10%. In a few test crystals an s electron was worth about −19 mm/s of shift, and a p electron +1.", "The remaining notes are on the crystal's structure and ground state.", "Another structure of this formula, one built by analogy with a form of BaPdSb₂, in space group Cmcm, lies 62 meV per atom below the crystal."]}, "run_times": {"this_property": ["r²SCAN+rVV10 single point with electric field gradients, 2 runs (8 atoms): 27 s (784 k-points) and 41 s (1,944 k-points) on 16 vCPUs (Intel Xeon).", "r²SCAN+rVV10 single point (8 atoms, 448 k-points): 22 s on 16 vCPUs (Intel Xeon).", "Together these used 24 vCPU-minutes."]}}